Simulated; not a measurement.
{"step": "MoO2Cl2* + SiCl3* → MoO2Cl* + SiCl4*", "face": "tetragonal MoSi₂(112)", "about": "Part of a network of reactions for the thermal atomic layer deposition of MoSi2 on itself. The slab was cut from the crystal at rev-vdW-DF2's lattice (a = 3.215, c = 7.867 Å), and is 8.3 Å thick, with its lowest 57% of atoms held and Si outermost. In rev-vdW-DF2 it had the lowest surface energy of 19 endings of 9 low-index faces that aren't polar, each in its smallest cell, at chemical potentials midway between those of the film's equilibria with its two neighbouring solids. In rev-vdW-DF2's tests of this slab with Cl, CO and an adatom, a finer k-mesh than the energies' moved an energy of adsorption by up to 0.02 eV (1.8%), a wider cell (where the site was the same) by 0.03 eV (2.3%), and more held layers by 0.09 eV (7.4%), where the percentages are of those energies' mean size. Its outer atoms shift off their symmetric places, in patterns that lie within 0.02 eV a cell of one another. The film is taken to be this form of the crystal, though it may grow in another, or be amorphous.", "method": "Plane-wave PAW DFT in our DFT code. rev-vdW-DF2 made the structures and vibrations, from starts that learned potentials proposed, and r²SCAN+rVV10, optB88-vdW and RPBE are single points on those structures. optB88-vdW is close kin to rev-vdW-DF2, so their agreement shows little, and RPBE has no dispersion, so it binds large fragments too weakly. A star marks what is adsorbed. Each fragment is alone in its cell on a clean face, where a film that grows is crowded and rough. Energies are electronic, with no zero-point energy unless they say so. The slab is Mo24Si60, with its lowest 48 atoms held, in a cell of 1.24 nm² by 25 Å, with a dipole correction. Its k-mesh is 2×2 shifted for structures and 3×3 for energies, which are extrapolated from a Gaussian smearing of 0.2 eV. Each energy had a search for lower electronic states. rev-vdW-DF2's also tested for a magnet, and the other methods have spin only where it found one. Wavenumbers are with the slab held still, so by the reduced mass the stretch of a bond to one of its atoms is too low, by up to about half where that atom is much the lighter. Reactants and products are each at their lowest found, and apart, from runs that aren't among those timed here. For a metal complex that any cycle doses, a whole silane, H2, O2, O3 and N2O, that is only among the forms in which it lands from the gas. Atoms count as bonded within 1.22 times the sum of their covalent radii plus 0.1 Å, and hollows of different stacking aren't told apart.", "search": "The learned potential PET-MAD began 36 scans and 80 guesses with the bonds half made, and refined the lowest, which it also tried at 24 other places. Another learned potential climbed from 32 copies of the lowest tops. DFT tried 3 of the lowest paths, and a lower one may exist. Moves between sites and conformers are taken to be faster than the step. One calculator jumped between all these structures, which is the likely cause of any warning on its trajectory's energy.", "known_errors": ["Against 15 barriers of small molecules on Ru, Rh, Ir and NiAl, derived from measurements (three are those of functionals that match molecular beams, one of them RPBE), the mean absolute error was 0.41 eV (46% of the mean size) in rev-vdW-DF2, 0.50 (55%) in r²SCAN+rVV10, 0.35 (39%) in optB88-vdW and 0.16 (18%) in RPBE. On average rev-vdW-DF2 put the 7 from the gas 0.56 eV (77%) too low, the 5 splittings on the surface 0.29 eV (31%) too low and the 3 recombinations 0.28 eV (22%) too high. In rev-vdW-DF2, 29 differences between them of over 0.2 eV (0.87 on average) were 58% off, and 86% had the right sign. So rev-vdW-DF2 missed our pass mark (0.2 eV and 25%, with differences under 50% off and 85% right in sign). RPBE met it. Trends between faces are barely tested. No measured case had a halogen, a precursor or a large ligand, or was on Mo or a silicide.", "In all 26 whole reactions that were checked against tabulated enthalpies (of metal halides, carbonyls and RuO₄), all four methods put the way from the gaseous precursor to the film too far uphill, by a mean 1.6 to 1.9 eV a molecule (47% to 57% of the mean size). Their spread doesn't show this error, and how it's shared among the steps is unknown.", "A random 162 steps were searched again on PET-MAD alone, about three times as hard and from another seed. In rev-vdW-DF2 its top was over 0.1 eV lower (about 14% of a typical barrier) in 24, and that much higher in 11. Only 10 of the lower ones were converged saddles that lead to the products, and those were at most 0.5 eV lower.", "As a test of the program alone, VASP made r²SCAN+rVV10 single points on the same structures for 1099 steps of smaller fragments without spin. Its barriers differed from our DFT code's by a mean 0.004 eV (0.6% of their mean size), and by at most 0.03."], "outcome": "The top is a saddle that was converged on DFT's forces, with a negative curvature along its mode. DFT relaxations from its two sides gave the structures before and after it. Those could stop at 0.05 eV/Å, so either may be a shelf and no true minimum.", "top_above_the_reactants_eV": {"r²SCAN+rVV10": 1.51, "optB88-vdW": 1.6, "RPBE": 2.06}, "reaction_energy_eV": {"rev-vdW-DF2": 0.4, "r²SCAN+rVV10": 0.26, "optB88-vdW": 0.47, "RPBE": 0.01, "range": "0.46 eV, 161% of their mean size (0.21 eV without RPBE)", "signs": "too near zero to tell"}, "rates": {"about": "By transition-state theory, at kT/h over the highest in free energy of the top and the two sides, with no tunnelling, diffusion or count of equivalent paths. Where two fragments meet, a constant is per site, and is to be multiplied by both coverages. The adsorbate's atoms vibrate harmonically on a rigid slab, with imaginary modes and those under 50 cm⁻¹ raised to that, which understates the entropy of what is loosely bound.", "°C": [200, 300, 400], "forward": {"rev-vdW-DF2_zero_point_change_to_the_top_eV": -0.02, "rev-vdW-DF2_prefactor_over_the_top_at_300_°C_per_s": "1.0e+12", "log10_rate_constant_per_s": {"rev-vdW-DF2": [-4.4, -1.5, 0.5], "r²SCAN+rVV10": [-3.9, -1.1, 0.9], "optB88-vdW": [-4.9, -1.9, 0.2], "RPBE": [-9.8, -6.0, -3.3], "range": [5.9, 4.9, 4.2], "range_without_RPBE": [1.0, 0.8, 0.7]}}, "backward": {"rev-vdW-DF2_zero_point_change_to_the_top_eV": -0.03, "rev-vdW-DF2_prefactor_over_the_top_at_300_°C_per_s": "2.9e+11", "log10_rate_constant_per_s": {"rev-vdW-DF2": [-0.6, 1.5, 3.0], "r²SCAN+rVV10": [-1.6, 0.7, 2.3], "optB88-vdW": [-0.4, 1.7, 3.2], "RPBE": [-10.2, -6.4, -3.7], "range": [9.8, 8.1, 6.9], "range_without_RPBE": [1.2, 1.0, 0.9]}}}, "in_rev-vdW-DF2": {"apart": {"MoO2Cl2*": "Mo to 1 Mo and 3 Si; O to 1 Si (×2)", "SiCl3*": "Si to 1 Si", "MoO2Cl*": "Mo to 2 Mo and 5 Si; O to 1 Si (×2)", "SiCl4*": "no bond to the slab"}, "along_the_path": {"before": {"eV_against_the_top_on_the_structures_mesh": -0.55, "parting_Mo1–Cl3_Å": 2.29, "forming_Cl3–Si7_Å": 3.45, "bonded": "Mo to 2 Mo and 3 Si; Cl to 1 Mo; O to 1 Si; O to 2 Si; Si to 1 Si"}, "top": {"eV_against_the_top_on_the_structures_mesh": 0.0, "parting_Mo1–Cl3_Å": 2.44, "forming_Cl3–Si7_Å": 2.5, "bonded": "Mo to 2 Mo and 5 Si; O to 1 Si; O to 2 Si; Cl to 1 Si; Si to 1 Si"}, "after": {"eV_against_the_top_on_the_structures_mesh": -1.0, "parting_Mo1–Cl3_Å": 4.72, "forming_Cl3–Si7_Å": 2.09, "bonded": "Mo to 2 Mo and 4 Si; O to 1 Si; O to 1 Mo and 2 Si; Cl to 1 Si; Si to 1 Si"}}, "at_the_top": {"bonds_to_the_slab_Å": {"Mo1–Si(s)": [2.52, 2.75, 2.85, 3.13, 3.17], "Mo1–Mo(s)": [3.15, 3.43], "O4–Si(s)": [1.64], "O5–Si(s)": [1.77, 1.79], "Cl6–Si(s)": [2.56], "Si7–Si(s)": [2.41]}, "own_bonds_Å": {"Mo1–Cl2": 2.36, "Mo1–Cl3": 2.44, "Mo1–O4": 1.99, "Mo1–O5": 2.1, "Cl3–Si7": 2.5, "Cl6–Si7": 2.33, "Si7–Cl8": 2.08, "Si7–Cl9": 2.07}, "bader_charge_e": -2.82, "bader_charges_e": {"Mo1": 1.34, "Cl2": -0.51, "Cl3": -0.56, "O4": -1.33, "O5": -1.52, "Cl6": -0.66, "Si7": 1.85, "Cl8": -0.7, "Cl9": -0.71}, "work_function_eV": {"clean": 4.58, "with_it": 5.51}, "d_band_centre_of_the_bonded_atoms_when_clean_eV": -0.28, "moment_of_the_cell_μB": 0.98, "largest_move_of_a_slab_atom_Å": 0.51, "wavenumbers_cm-1": "51i 21 57 66 68 87 96 116 121 130 147 166 173 193 201 215 260 263 279 317 384 457 489 496 516 542 659", "structure_Å": "Mo1 0.00 0.00 1.05; Cl2 1.69 -1.06 2.31; Cl3 0.01 1.92 2.56; O4 -1.93 0.18 1.47; O5 -0.51 -2.02 0.79; Cl6 4.11 4.42 2.15; Si7 2.06 3.33 2.41; Cl8 3.09 1.77 3.32; Cl9 1.29 4.67 3.79; Si(s) -0.03 -0.29 -1.68; Mo(s) -0.76 2.11 -1.16; Mo(s) 2.41 -1.11 -1.13; Si(s) -1.79 -2.17 -0.43; Si(s) 1.62 1.27 -0.40; Si(s) -2.57 0.73 0.06; Si(s) 0.89 -2.82 0.02; Si(s) 4.72 4.45 -0.33; Si(s) 1.28 3.60 0.15"}}, "notes": ["SiCl4* is taken as it lands from the gas, with no full bond from its Si to the slab. A form with one may be much lower, and may be the one in which it lands on another face.", "Past the top further bonds part, to give MoOCl* + SiCl3* + Cl* + O*, so the path doesn't end at the equation's products, and any backward rate follows only from detailed balance."], "doubts": ["Some of these results are doubtful; see the notes after them."], "notes_on_the_results": {"doubts": ["MoO2Cl* moves distant atoms of the slab by up to 0.41 Å, so its energy may include a change of the face itself."]}, "run_times": ["a search for a fragment's poses with the learned potential PET-MAD (89 atoms): 1,492 s on 16 vCPUs (AMD EPYC).", "a search for a step's saddles with the learned potential PET-MAD (93 atoms): 3,869 s on 16 vCPUs (AMD EPYC).", "rev-vdW-DF2 search for a saddle and its ends in our DFT code, with the learned potential PET-MAD choosing the steps, 2 runs (93 atoms): 1,133 to 1,969 s each on 16 vCPUs (AMD EPYC).", "rev-vdW-DF2 relaxation of a slab in our DFT code (84 atoms): 23 s on 16 vCPUs (AMD EPYC).", "rev-vdW-DF2 single point on a slab in our DFT code, with a search for lower electronic states, 3 runs (84 to 93 atoms): 16 to 309 s each on 16 vCPUs (AMD EPYC).", "r²SCAN+rVV10 single point on a slab in our DFT code, with a search for lower electronic states, 2 runs (84 to 93 atoms): 92 to 339 s each on 16 vCPUs (AMD EPYC).", "optB88-vdW single point on a slab in our DFT code, with a search for lower electronic states, 2 runs (84 to 93 atoms): 29 to 345 s each on 16 vCPUs (AMD EPYC).", "RPBE single point on a slab in our DFT code, with a search for lower electronic states, 2 runs (84 to 93 atoms): 41 to 188 s each on 16 vCPUs (AMD EPYC).", "searches for saddles and their ends with a learned potential, and not DFT (93 atoms): 43 s on one shared H100.", "rev-vdW-DF2 force constants of an adsorbate by finite differences in our DFT code, 2 runs (93 atoms): 572 to 734 s each on 16 vCPUs (AMD EPYC)."]}